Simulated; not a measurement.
{"step": "Ti(CH3NCH2)(N(CH3)2)* → Ti(N(CH3)2)* + CH3NCH2*", "face": "C54-TiSi₂(111)", "about": "Part of a network of reactions for the thermal atomic layer deposition of TiSi2 on itself. The slab was cut from the crystal at rev-vdW-DF2's lattice (a = 4.805, b = 8.267, c = 8.541 Å), and is 6.9 Å thick, with its lowest 42% of atoms held and Si outermost. In rev-vdW-DF2 it had the lowest surface energy of 26 endings of 9 low-index faces that aren't polar, each in its smallest cell, at chemical potentials midway between those of the film's equilibria with its two neighbouring solids. In rev-vdW-DF2's tests of this slab with Cl, CO and an adatom, a finer k-mesh than the energies' moved an energy of adsorption by up to 0.01 eV (1.1%), a wider cell (where the site was the same) by 0.006 eV (0.5%), and more held layers by 0.04 eV (3.5%), where the percentages are of those energies' mean size. The film is taken to be this form of the crystal, though it may grow in another, or be amorphous.", "method": "Plane-wave PAW DFT in our DFT code. rev-vdW-DF2 made the structures and vibrations, from starts that learned potentials proposed, and r²SCAN+rVV10, optB88-vdW and RPBE are single points on those structures. optB88-vdW is close kin to rev-vdW-DF2, so their agreement shows little, and RPBE has no dispersion, so it binds large fragments too weakly. A star marks what is adsorbed. Each fragment is alone in its cell on a clean face, where a film that grows is crowded and rough. Energies are electronic, with no zero-point energy unless they say so. The slab is Ti24Si48, with its lowest 30 atoms held, in a cell of 1.36 nm² by 25 Å, with a dipole correction. Its k-mesh is 2×2 shifted for structures and 3×3 for energies, which are extrapolated from a Gaussian smearing of 0.2 eV. Each energy had a search for lower electronic states. rev-vdW-DF2's also tested for a magnet, and the other methods have spin only where it found one. Wavenumbers are with the slab held still, so by the reduced mass the stretch of a bond to one of its atoms is too low, by up to about half where that atom is much the lighter. Reactants and products are each at their lowest found, and apart, from runs that aren't among those timed here. Atoms count as bonded within 1.22 times the sum of their covalent radii plus 0.1 Å, and hollows of different stacking aren't told apart.", "search": "The learned potential PET-MAD began 18 scans and 40 guesses with the bonds half made, and refined the lowest, which it also tried at 24 other places. Another learned potential climbed from 32 copies of the lowest tops. DFT tried 4 of the lowest paths, and a lower one may exist. Moves between sites and conformers are taken to be faster than the step. One calculator jumped between all these structures, which is the likely cause of any warning on its trajectory's energy.", "known_errors": ["Against 15 barriers of small molecules on Ru, Rh, Ir and NiAl, derived from measurements (three are those of functionals that match molecular beams, one of them RPBE), the mean absolute error was 0.41 eV (46% of the mean size) in rev-vdW-DF2, 0.50 (55%) in r²SCAN+rVV10, 0.35 (39%) in optB88-vdW and 0.16 (18%) in RPBE. On average rev-vdW-DF2 put the 7 from the gas 0.56 eV (77%) too low, the 5 splittings on the surface 0.29 eV (31%) too low and the 3 recombinations 0.28 eV (22%) too high. In rev-vdW-DF2, 29 differences between them of over 0.2 eV (0.87 on average) were 58% off, and 86% had the right sign. So rev-vdW-DF2 missed our pass mark (0.2 eV and 25%, with differences under 50% off and 85% right in sign). RPBE met it. Trends between faces are barely tested. No measured case had a halogen, a precursor or a large ligand, or was on Mo or a silicide.", "In all 26 whole reactions that were checked against tabulated enthalpies (of metal halides, carbonyls and RuO₄), all four methods put the way from the gaseous precursor to the film too far uphill, by a mean 1.6 to 1.9 eV a molecule (47% to 57% of the mean size). Their spread doesn't show this error, and how it's shared among the steps is unknown.", "A random 162 steps were searched again on PET-MAD alone, about three times as hard and from another seed. In rev-vdW-DF2 its top was over 0.1 eV lower (about 14% of a typical barrier) in 24, and that much higher in 11. Only 10 of the lower ones were converged saddles that lead to the products, and those were at most 0.5 eV lower.", "As a test of the program alone, VASP made r²SCAN+rVV10 single points on the same structures for 1099 steps of smaller fragments without spin. Its barriers differed from our DFT code's by a mean 0.004 eV (0.6% of their mean size), and by at most 0.03."], "outcome": "The top is a saddle that was converged on DFT's forces, with a negative curvature along its mode. DFT relaxations from its two sides gave the structures before and after it. Those could stop at 0.05 eV/Å, so either may be a shelf and no true minimum.", "top_above_the_reactants_eV": {"rev-vdW-DF2": 0.78, "r²SCAN+rVV10": 0.83, "optB88-vdW": 0.68, "RPBE": 0.62, "range": "0.21 eV, 29% of their mean size (0.15 eV without RPBE)"}, "reaction_energy_eV": {"rev-vdW-DF2": -0.22, "r²SCAN+rVV10": -0.3, "optB88-vdW": -0.22, "RPBE": -0.33, "range": "0.11 eV, 41% of their mean size (0.08 eV without RPBE)", "signs": "agree"}, "rates": {"about": "By transition-state theory, at kT/h over the highest in free energy of the top and the two sides, with no tunnelling, diffusion or count of equivalent paths. Where two fragments meet, a constant is per site, and is to be multiplied by both coverages. The adsorbate's atoms vibrate harmonically on a rigid slab, with imaginary modes and those under 50 cm⁻¹ raised to that, which understates the entropy of what is loosely bound.", "°C": [200, 300, 400], "forward": {"rev-vdW-DF2_zero_point_change_to_the_top_eV": 0.02, "rev-vdW-DF2_prefactor_over_the_top_at_300_°C_per_s": "3.6e+12", "log10_rate_constant_per_s": {"rev-vdW-DF2": [4.0, 5.5, 6.5], "r²SCAN+rVV10": [3.5, 5.1, 6.2], "optB88-vdW": [5.1, 6.4, 7.3], "RPBE": [5.8, 7.0, 7.8], "range": [2.3, 1.9, 1.6], "range_without_RPBE": [1.6, 1.3, 1.1]}}, "backward": {"rev-vdW-DF2_zero_point_change_to_the_top_eV": 0.0, "rev-vdW-DF2_prefactor_over_the_top_at_300_°C_per_s": "6.6e+11", "log10_rate_constant_per_s": {"rev-vdW-DF2": [1.1, 3.0, 4.3], "r²SCAN+rVV10": [-0.1, 2.0, 3.4], "optB88-vdW": [2.2, 3.9, 5.1], "RPBE": [1.7, 3.5, 4.7], "range": [2.3, 1.9, 1.7], "range_without_RPBE": [2.3, 1.9, 1.7]}}}, "in_rev-vdW-DF2": {"apart": {"Ti(CH3NCH2)(N(CH3)2)*": "Ti to 4 Si and 2 Ti; C to 1 Ti; N to 1 Si (×2)", "Ti(N(CH3)2)*": "Ti to 4 Si and 2 Ti", "CH3NCH2*": "C to 1 Si and 1 Ti; N to 1 Si and 1 Ti"}, "along_the_path": {"before": {"eV_against_the_top_on_the_structures_mesh": -0.14, "parting_Ti1–N5_Å": 2.31, "bonded": "Ti to 4 Si and 2 Ti; C to 1 Si and 1 Ti; N to 1 Si and 1 Ti; N to 1 Si"}, "top": {"eV_against_the_top_on_the_structures_mesh": 0.0, "parting_Ti1–N5_Å": 2.74, "bonded": "Ti to 4 Si and 2 Ti; C to 1 Si; N to 1 Si (×2)"}, "after": {"eV_against_the_top_on_the_structures_mesh": -0.25, "parting_Ti1–N5_Å": 3.75, "bonded": "Ti to 4 Si and 2 Ti; C to 1 Si; N to 1 Si (×2)"}}, "at_the_top": {"bonds_to_the_slab_Å": {"Ti1–Si(s)": [2.56, 2.6, 2.65, 2.73], "Ti1–Ti(s)": [2.66, 2.92], "C2–Si(s)": [2.02], "N5–Si(s)": [1.81], "N14–Si(s)": [1.92]}, "own_bonds_Å": {"C2–N5": 1.5, "N5–C6": 1.47, "Ti1–N14": 2.2, "C10–N14": 1.48, "N14–C15": 1.48}, "bader_charge_e": -0.9, "bader_charges_e": {"Ti1": 1.14, "C2": -0.28, "N5": -1.37, "C6": 0.32, "C10": 0.29, "N14": -1.37, "C15": 0.29}, "work_function_eV": {"clean": 4.68, "with_it": 3.73}, "d_band_centre_of_the_bonded_atoms_when_clean_eV": 1.08, "largest_move_of_a_slab_atom_Å": 0.66, "wavenumbers_cm-1": "46i 75 100 110 111 133 158 195 206 208 215 222 261 269 282 321 357 426 471 578 676 857 883 1013 1052 1073 1086 1099 1101 1124 1154 1196 1199 1382 1387 1406 1407 1421 1426 1434 1438 1445 1450 2881 2885 2888 2890 2941 2942 2946 2948 2987 2993 3011", "structure_Å": "Ti1 0.00 0.00 0.66; C2 3.15 -1.73 1.73; H3 3.46 -0.74 2.11; H4 3.59 -2.50 2.40; N5 1.67 -1.88 1.75; C6 1.16 -2.48 2.98; H7 0.07 -2.64 2.90; H8 1.63 -3.46 3.18; H9 1.35 -1.83 3.85; C10 -2.41 0.05 2.67; H11 -3.28 0.60 3.08; H12 -2.78 -0.74 2.01; H13 -1.87 -0.41 3.51; N14 -1.52 0.97 1.92; C15 -1.05 2.04 2.82; H16 -0.41 2.74 2.27; H17 -0.47 1.62 3.66; H18 -1.90 2.60 3.24; Ti(s) -0.64 0.39 -1.90; Ti(s) 2.31 -0.36 -1.10; Si(s) 1.24 1.91 -0.51; Si(s) -1.38 -1.89 -0.58; Si(s) -2.18 1.60 0.24; Si(s) 1.03 -2.33 0.12; Si(s) 3.98 -2.05 -0.08"}}, "run_times": ["a search for a fragment's poses with the learned potential PET-MAD (90 atoms): 840 s on 16 vCPUs (AMD EPYC).", "a search for a step's saddles with the learned potential PET-MAD (90 atoms): 1,524 s on 16 vCPUs (AMD EPYC).", "rev-vdW-DF2 search for a saddle and its ends in our DFT code, with the learned potential PET-MAD choosing the steps, 2 runs (90 atoms): 474 to 758 s each on 16 vCPUs (AMD EPYC).", "rev-vdW-DF2 relaxation of a slab in our DFT code (72 atoms): 25 s on 16 vCPUs (AMD EPYC).", "rev-vdW-DF2 single point on a slab in our DFT code, with a search for lower electronic states, 3 runs (72 to 90 atoms): 14 to 298 s each on 16 vCPUs (AMD EPYC).", "r²SCAN+rVV10 single point on a slab in our DFT code, with a search for lower electronic states, 2 runs (72 to 90 atoms): 85 to 162 s each on 16 vCPUs (AMD EPYC).", "optB88-vdW single point on a slab in our DFT code, with a search for lower electronic states, 2 runs (72 to 90 atoms): 27 to 56 s each on 16 vCPUs (AMD EPYC).", "RPBE single point on a slab in our DFT code, with a search for lower electronic states, 2 runs (72 to 90 atoms): 19 to 31 s each on 16 vCPUs (AMD EPYC).", "searches for saddles and their ends with a learned potential, and not DFT (90 atoms): 31 s on one shared H100.", "rev-vdW-DF2 force constants of an adsorbate by finite differences in our DFT code, 3 runs (90 atoms): 453 to 767 s each on 16 vCPUs (AMD EPYC)."]}